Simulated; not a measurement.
{"formula": "MgTa2Co3Sb3", "space_group": "Cc", "property": "refractive index and optical absorption", "method": {"name": "r²SCAN by independent particles, moved to HSE06's gap, without excitons, local fields, phonons or spin–orbit coupling", "program": "dft", "known_error": "In our tests on 54 crystals with direct gaps over 1.2 eV, it missed the refractive index measured below the gap by 3% on average, while Abbe numbers were about a quarter too high, and absorption near the edge was often only half the measured."}, "notes": ["If p, d or f levels of Sb form a band edge, spin–orbit coupling mixes them, which can brighten a weak or forbidden transition, though not one that parity forbids.", "The onsets share the error of HSE06's gap. In our tests on eight compounds of Cr, Fe, Co or Ni without moments, HSE06's gap was always wider than the measured one, by 0.5 to 2.3 eV, about as much as it lay above plain r²SCAN's.", "Coordinates of k are in the reciprocal axes of the conventional cell."], "caution": "Some of these results are doubtful; see the notes after them.", "values": {"refractive_index_at_long_wavelengths": 4.04, "electronic_permittivity": 16.3, "refractive_index_at_589_nm": 5.46, "refractive_index_at_589_nm_by_polarisation": {"at 16° from c": 5.39, "along b": 5.45, "at 36° from a": 5.53}, "birefringence_at_long_wavelengths": 0.018, "birefringence_at_589_nm": 0.138, "abbe_number": null, "onset_of_direct_absorption_at_1_per_μm_eV": 1.78, "onset_above_band_gap_eV": 0.3, "onset_of_direct_absorption_at_10_per_μm_eV": 2.14, "direct_absorption_at_589_nm_per_μm": 8.0, "efficiency_of_an_ideal_solar_cell_0.5_μm_thick_by_direct_absorption_percent": 22.2}, "structure": {"cell": {"a": 7.267, "b": 12.586, "c": 7.262, "beta": 109.48}, "sites": [["Mg", "4a", 0, 0.0851, 0], ["Ta", "4a", 0.001, 0.2512, 0.5054], ["Ta", "4a", 0.0058, 0.4168, 0.0053], ["Co", "4a", 0.3641, 0.4066, 0.1145], ["Co", "4a", 0.3718, 0.2408, 0.636], ["Co", "4a", 0.3954, 0.0833, 0.1363], ["Sb", "4a", 0.2443, 0.0793, 0.755], ["Sb", "4a", 0.2505, 0.2476, 0.2565], ["Sb", "4a", 0.262, 0.4188, 0.7498]], "relaxed_in": "r²SCAN", "starting_structure": "a calculated one from the Open Quantum Materials Database"}, "ground_state": {"method": "r²SCAN", "program": "dft", "energy_above_hull_meV_per_atom": 0, "magnetic_order": "none"}, "notes_on_the_results": {"notes": ["Every transition is moved up by 0.37 eV, which makes the least direct gap 1.54 eV, as in HSE06. The band gap in HSE06 is 1.48 eV, and without phonons nothing is absorbed between the two.", "The transition across r²SCAN's least direct gap, at the zone-boundary point k = (0, 1, 0), is forbidden or nearly so: its Kane energy 2|p|²/m is under 0.01 eV. The first transition at that point whose mean Kane energy is 1 eV or more lies 1.02 eV higher.", "The polarisations' onsets lie close together: their spread, from where one reaches 1 per μm to where all do, is 0.07 eV.", "Up to 9 eV, the mean ε₂, smoothed by 0.1 eV, has a peak of 25 at 3.2 eV.", "Light of 589 nm lies above the direct gap, so the index there is the real part of a complex one, which we haven't tested and which can change fast with the wavelength. The mean index rises by 0.5407 from 656 to 486 nm, for an Abbe number of 8.3, which doesn't count, since the crystal absorbs at or near those wavelengths.", "Sunlight (AM1.5G) offers 29.5 mA/cm² above the band gap of 1.48 eV, of which a film 500 nm thick on a mirror, with no reflection at its front, absorbs 20.5 by direct transitions. With only the radiative loss of a perfect absorber with that gap, a film's efficiency would be 22.2%.", "The remaining notes are on the crystal's structure and ground state.", "Without spin–orbit coupling, a narrow gap in r²SCAN of a compound of Sb, Te, Hg or Tl can be too wide as well as too narrow."]}, "run_times": {"this_property": ["HSE06 single point with band energies (18 atoms, 60 k-points, bands at 6 k-points): 1.8 min on 16 vCPUs (AMD EPYC).", "r²SCAN single point with independent-particle optics (18 atoms, 4×4×4 k-mesh, 245 bands, k·p interpolation between the k-points): 4.5 min on 4 vCPUs (AMD EPYC).", "r²SCAN single point with independent-particle optics (18 atoms, 4×4×4 k-mesh, 1 k-point for the optics, 75 empty bands): 90 s on 4 vCPUs (AMD EPYC).", "Together these used 53 vCPU-minutes."]}}